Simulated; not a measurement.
{"formula": "YIrF6", "space_group": "R-3", "property": "point defect", "of": {"defect": "F vacancy"}, "method": {"name": "HSE06 supercell at one k-point, with the atoms held where r²SCAN left them after a search in PBEsol, and corrected for its size", "program": "VASP 6.6.1, with our DFT code for the band gap and the permittivities, and pydefect 0.10.1 for the correction", "known_error": "Seven anion vacancies' levels were 0.5 eV from measured ones on average."}, "notes": ["Charges from +1 to −1 were calculated, in a supercell of 48 atoms whose images lie 9.5 Å apart. There, at one mean-value k-point, away from Γ, VASP relaxed eight defect structures with PBEsol, and then, with r²SCAN, the best at each charge that the defect held. A relaxation stops, often at its first step in the second functional, once it is predicted to gain under 4 meV more in the first or 8 meV in the second, and that gain is counted. One that runs out of steps may have up to 50 meV left. The size correction (after Kumagai and Oba) uses a static permittivity of 5.2 to 5.7 by axis.", "Each charge's spin was chosen at a k-point that splits degenerate levels, and in PBEsol unless another came close there, so a higher one may be the true one.", "The remaining notes are on the crystal's structure and ground state.", "In our tests on compounds of Rh, Ir, Pd, Pt or Au with oxygen or a halogen, the gap in r²SCAN was typically 30 to 50% narrower than HSE06's, which may itself be too wide.", "With spin–orbit coupling a gap in r²SCAN is usually too narrow, so it needn't be nearer the real one than the gap without."], "caution": "Some of these results are doubtful; see the notes after them.", "values": {"host_band_gap_eV": 4.5, "stable_charges": [1, 0, -1], "transition_levels": [{"charges": "+1/0", "above_valence_band_eV": 0.84, "below_conduction_band_eV": 3.66}, {"charges": "0/-1", "above_valence_band_eV": 2.48, "below_conduction_band_eV": 2.02}]}, "structure": {"cell": {"a": 5.279, "c": 14.838}, "sites": [["Y", "3a", 0, 0, 0], ["Ir", "3b", 0, 0, 0.5], ["F", "18f", 0.0193, 0.3719, 0.2474]], "relaxed_in": "r²SCAN", "starting_structure": "a calculated one from the Alexandria database"}, "ground_state": {"method": "r²SCAN", "program": "our DFT code", "energy_above_hull_meV_per_atom": 73, "magnetic_order": "none"}, "notes_on_the_results": {"notes": ["VASP then ran HSE06 on three of the defect's structures and on the perfect cell, with the atoms held. Those are the states that were stable in r²SCAN or might become so, and the hybrid hasn't tested any other charge. The valence-band top is the perfect cell's highest level, moved by r²SCAN's step from its k-point to the true top, and the gap of 4.5 eV is HSE06's by our DFT code. These values leave out spin–orbit coupling, which narrows the ground state's gap by 0.36 eV.", "As the Fermi level rises through the gap, the defect's charge goes from +1 to 0, then −1. (+1/0) lies 0.84 eV above the valence-band top and 3.66 eV below the conduction-band bottom. (0/−1) lies 2.48 eV above the valence-band top and 2.02 eV below the conduction-band bottom.", "Counting from the valence-band top, the study from r²SCAN's energies, in the same gap, has (+1/0) at 0.97 eV; (0/−1) at 2.28 eV.", "At a charge of +1, with two unpaired electrons and 86% of the atoms' spin on one Ir, its nearest Ir (at first 2.01 Å away) moves about 0.1 Å inwards, and its nearest Y (at first 2.18 Å away) moves about 0.35 Å outwards. At a charge of 0, with one unpaired electron and 85% of the atoms' spin on one Ir, its nearest Ir (at first 2.01 Å away) moves about 0.2 Å inwards, and its nearest Y (at first 2.18 Å away) moves by under 0.05 Å on average. At a charge of −1, its nearest Ir (at first 2.01 Å away) moves about 0.65 Å inwards, and its nearest Y (at first 2.18 Å away) moves about 0.4 Å inwards.", "In the study in r²SCAN, the last hole at a charge of +1 is bound hardly more deeply, if at all, than one that traps itself in the perfect crystal, which gains 1.12 eV with its self-interaction avoided. So it may belong or pass to the host, and that charge may not be stable. In such a compound of Ir, HSE06's gap may be too wide as well as too narrow, and the levels' depths err with it."]}, "run_times": {"this_property": ["Our DFT code, r²SCAN single point (8 atoms, 98 k-points): 5 s on 4 vCPUs (AMD EPYC).", "Our DFT code, HSE06 single point with band energies (8 atoms, 98 k-points, bands at 3 k-points): 31 s on 16 vCPUs (AMD EPYC).", "Our DFT code, r²SCAN single point with band energies (8 atoms, 196 k-points, bands at 4 k-points): 7 s on 4 vCPUs (AMD EPYC).", "Our DFT code, r²SCAN DFPT Γ-point phonons, permittivity and Born charges with their ground state (8 atoms, 5×5×5 k-mesh, further k-points of its own for the field's response): 17 s on 16 vCPUs (AMD EPYC).", "pydefect, finite-size charge corrections, 9 runs: 2 to 3 s each on 4 vCPUs (AMD EPYC), summing to 23 s.", "Its runs, timed or not, include those on the perfect crystal, and the semilocal search for the defect's structures."]}}